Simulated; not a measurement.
{"formula": "TaV2AuN", "space_group": "P4/mmm", "property": "orbital make-up of the electronic states", "method": {"name": "r²SCAN, with Löwdin's projections of the states", "program": "our DFT code", "known_error": "In our tests on 61 crystals, our DFT code and VASP agreed within 0.05 eV on a centre and 1 point on a share nine times in ten, but another choice of orbitals often changes a share by 10 to 60% of itself, and typically moves a centre by 0.1 eV, or by 0.3 for an early metal's d and 0.7 for a metal's p."}, "notes": ["Our DFT code projects the states on free atoms' orbitals, made orthogonal by Löwdin's method, and our own script averages over energy, so counts and shares are approximate.", "A shell's centre is the mean energy of the middle 80% of its filled states, over all its element's atoms, and its marks are the means around their 10% and 90% points. Its count includes its share of the bonds, so a formally empty shell has one too.", "What a shell has below the lowest energy that is counted, as in the 2s bands of N, O and F, is left out, so its count can be short.", "Energies are from the Fermi level, and states are counted down to −12 eV. A shell may have gaps between its marks, so its centre is a mean and needn't be a level. Weight in a distant band can pull a mark far out, and the centre too.", "Densities of states are of both spins, and are converged to about 5%, except beside narrow peaks and in dips. Those at the Fermi level are averaged over about 0.1 eV, so beside a steep edge they take in its tail.", "The rest of the states lies in shells that aren't named, such as most elements' outer s, or in no orbital, as between the atoms. Most metals' empty p shells aren't projected on, so their neighbours' counts and shares take in part of that weight.", "These states are calculated without spin–orbit coupling, which would split Au 5d and Ta 5d.", "The remaining notes are on the crystal's structure and ground state.", "r²SCAN can give a metal moments that are too large, or that the real one lacks, and can choose the wrong order."], "caution": "The crystal's structure or ground state is in some doubt; see the notes after the results.", "values": {"filled_shells": {"Ta 5d": {"electrons_per_atom": 3.9, "centre_eV": -3.33, "lower_mark_eV": -7.0, "upper_mark_eV": -0.8}, "V 3d": {"electrons_per_atom": 3.8, "centre_eV": -2.21, "lower_mark_eV": -6.1, "upper_mark_eV": -0.6}, "Au 5d": {"electrons_per_atom": 9.5, "centre_eV": -5.65, "lower_mark_eV": -6.4, "upper_mark_eV": -4.3}, "N 2p": {"electrons_per_atom": 4.2, "centre_eV": -6.3, "lower_mark_eV": -7.9, "upper_mark_eV": -4.3}}, "states_at_the_fermi_level_per_eV_per_atom": 0.53, "mean_states_per_eV_per_atom_in_ranges_from_the_fermi_level": {"−1.5 to 0 eV": 0.61, "−0.3 to 0 eV": 0.44, "0 to 0.3 eV": 0.58, "0 to 1.5 eV": 0.87}, "shares_at_the_fermi_level_percent": {"V 3d": 60, "Ta 5d": 25, "Au 5d": 5, "N 2p": 3, "the rest": 6}, "states_at_the_fermi_level_per_eV_per_atom_of_its_element": {"Ta 5d": 0.65, "V 3d": 0.79, "Au 5d": 0.14, "N 2p": 0.089}}, "structure": {"cell": {"a": 4.038, "c": 4.197}, "sites": [["Ta", "1a", 0, 0, 0], ["V", "2e", 0, 0.5, 0.5], ["Au", "1c", 0.5, 0.5, 0], ["N", "1b", 0, 0, 0.5]], "relaxed_in": "r²SCAN", "starting_structure": "a calculated one from the Alexandria database"}, "ground_state": {"method": "r²SCAN", "program": "our DFT code", "energy_above_hull_meV_per_atom": 20, "magnetic_order": "antiferromagnetic"}, "notes_on_the_results": {"notes": ["Within 1.5 eV of the Fermi level the density of states, per eV and atom and averaged over about 0.1 eV, is highest (1.28) at the upper end of that range. Within 1.5 eV of the Fermi level it is lowest (0.37) at −0.55 eV.", "The remaining notes are on the crystal's structure and ground state.", "In its magnetic order, a distortion strains the crystal by up to 0.7%, which is averaged out in the structure that is given."]}, "run_times": {"this_property": ["Our DFT code, r²SCAN single point with density of states (10 atoms, 324 k-points, 2,304-point k-mesh for the density of states, spin-polarised): 44 s on 16 vCPUs (AMD EPYC)."]}}